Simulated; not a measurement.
{"formula": "Y2Si3", "space_group": "Imm2", "property": "electric field gradients and quadrupole couplings", "method": {"name": "r²SCAN", "program": "dft", "known_error": "In our tests on 74 crystals, 83 quadrupole couplings of various elements lay typically 10% from the measured ones, and within 25% four times in five, though small ones can be far off."}, "notes": ["The gradients are for atoms at rest. Vzz is the tensor's principal value of largest size. A site's number counts its element's sites in the structure's order."], "caution": "Some of these results are doubtful; see the notes after them.", "values": {"sites": {"Y1": {"Vzz_1e21_V_per_m2": 3.59, "asymmetry": 0.52}, "Y2": {"Vzz_1e21_V_per_m2": 6.07, "asymmetry": 0.67}, "Si1": {"Vzz_1e21_V_per_m2": -1.43, "asymmetry": 0.02, "Vzz_axis": "along b"}, "Si2": {"Vzz_1e21_V_per_m2": -1.7, "asymmetry": 0.24, "Vzz_axis": "along a"}, "Si3": {"Vzz_1e21_V_per_m2": -2.24, "asymmetry": 0.32, "Vzz_axis": "along b"}}}, "structure": {"cell": {"a": 3.86, "b": 4.04, "c": 13.783}, "sites": [["Y", "2a", 0, 0, 0], ["Y", "2b", 0, 0.5, 0.2545], ["Si", "2a", 0, 0, 0.4256], ["Si", "2a", 0, 0, 0.5935], ["Si", "2b", 0, 0.5, 0.8264]], "relaxed_in": "r²SCAN", "starting_structure": "a calculated one from the Alexandria database"}, "ground_state": {"method": "r²SCAN", "program": "dft", "energy_above_hull_meV_per_atom": 88, "magnetic_order": "none"}, "notes_on_the_results": {"notes": ["By Löwdin's projections, Si1's p orbital along the axis of Vzz holds 1.12 electrons, and the two across it 0.92 each on average; Si2's p orbital along the axis of Vzz holds 1.12 electrons, and the two across it 0.99 each on average; Si3's p orbital along the axis of Vzz holds 1.13 electrons, and the two across it 0.95 each on average. These counts move charge from anions to cations, so they compare only between sites with like neighbours, and to about 0.03 electron. In our tests such counts followed large changes of a gradient, but not always those of about 10%.", "At Y1 and Y2, a coarser mesh of k-points may change the gradient by up to a quarter, or by 0.04 × 10²¹ V/m² where it is small.", "The remaining notes are on the crystal's structure and ground state.", "Another structure of this formula, one built by analogy with a form of Tb₂Si₃, in space group Cmcm, lies 44 meV per atom below the crystal."]}, "run_times": {"this_property": ["r²SCAN single point with electric field gradients (5 atoms, 3,840 k-points): 12 s on 16 vCPUs (AMD EPYC).", "r²SCAN single point with electric field gradients (5 atoms, 1,728 k-points): 26 s on 4 vCPUs (AMD EPYC).", "r²SCAN single point (5 atoms, 972 k-points): 20 s on 4 vCPUs (AMD EPYC).", "Together these used 6.3 vCPU-minutes."]}}